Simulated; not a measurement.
{"formula": "AgAlSe2", "space_group": "I-42d", "property": "electronic permittivity and Born charges", "method": {"name": "HSE06 perturbation theory, with the ions held, on the structure from r²SCAN", "program": "dft", "known_error": "In our tests of HSE06 on 19 crystals without moments, the electronic permittivity was typically 2% from the measured one, and at worst 35% too low."}, "notes": ["The indices and the reflectance, at normal incidence, hold well below the gap and above the vibrations, and the polarisability is by Clausius and Mossotti's relation. A single permittivity is a mean over directions, and the single index and the reflectance follow from the mean electronic permittivity. The principal indices are listed lowest first, and the birefringence is their spread.", "Tensors have x along a and y in the plane of a and b, and a Born tensor is that of the atom at its site's listed position, with a row for each direction of the field.", "The structure's stability wasn't tested in HSE06.", "The remaining notes are on the crystal's structure and ground state.", "r²SCAN puts Cu's and Ag's filled d levels too high, so such a compound's gap is typically 0.6 to 1.1 eV too narrow, and can close."], "structure": {"cell": {"a": 6.001, "c": 10.935}, "sites": [["Ag", "4a", 0, 0, 0], ["Al", "4b", 0, 0, 0.5], ["Se", "8d", 0.2875, 0.25, 0.125]], "relaxed_in": "r²SCAN", "starting_structure": "a measured one from the Crystallography Open Database"}, "values": {"electronic_permittivity": 5.82, "refractive_index": 2.41, "principal_refractive_indices": [2.373, 2.431, 2.431], "birefringence": 0.058, "reflectance_below_the_gap": 0.171, "electronic_polarisability_Å3_per_formula_unit": 14.5, "electronic_permittivity_tensor": [[5.91, 0, 0], [0, 5.91, 0], [0, 0, 5.63]], "born_charges_e": [{"site": "Ag", "mean": 1.14, "tensor": [[1.24, -0.04, 0], [0.04, 1.24, 0], [0, 0, 0.95]]}, {"site": "Al", "mean": 2.55, "tensor": [[2.52, -0.15, 0], [0.15, 2.52, 0], [0, 0, 2.63]]}, {"site": "Se", "mean": -1.85, "tensor": [[-1.71, 0, 0], [0, -2.04, 0.66], [0, 0.57, -1.79]]}]}, "measured": ["Measured: refractive index 2.47 (chalcopyrite)."], "ground_state": {"method": "r²SCAN", "program": "dft", "energy_above_hull_meV_per_atom": 0, "magnetic_order": "none"}, "run_times": {"this_property": ["HSE06 single point (8 atoms, 3×3×3 k-mesh): 21 s on 16 vCPUs (Intel Xeon).", "HSE06 DFPT permittivity and Born charges with their ground state (8 atoms, 3×3×3 k-mesh, 4×4×4 k-mesh for the field's response in a reduced basis, 2×2×2 k-mesh for the exact exchange in that response): 3.9 min on 32 vCPUs (AMD EPYC).", "Together these used 2.2 vCPU-hours."]}}